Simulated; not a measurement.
{"formula": "GaAlAs2", "space_group": "I-42d", "property": "self-trapping of a carrier as a small polaron", "of": {"carrier": "electron"}, "method": {"name": "r²SCAN supercell at one k-point, searched from several distortions in PBEsol, with the carrier's self-interaction avoided by taking its energy from an orbital of the distorted, neutral cell and its forces from a run with a twentieth of it", "program": "VASP 6.6.1, with our DFT code for the permittivities", "known_error": "In 34 cases in oxides and halides, of which only three were free holes, it agreed with measurement on whether a carrier traps itself."}, "notes": ["A starting distortion around a single atom was calculated for Ga and Al, and for no other element.", "The remaining notes are on the crystal's structure and ground state.", "The gap in r²SCAN is typically 20 to 30% too narrow, by our tests."], "caution": "Some of these results are doubtful; see the notes after them.", "structure": {"cell": {"a": 5.672, "c": 11.349}, "sites": [["Ga", "4a", 0, 0, 0], ["Al", "4b", 0, 0, 0.5], ["As", "8d", 0.2501, 0.25, 0.125]], "relaxed_in": "r²SCAN", "starting_structure": "a calculated one from the Alexandria database"}, "values": {"trapping_energy_eV": 0.0}, "ground_state": {"method": "r²SCAN", "program": "our DFT code", "energy_above_hull_meV_per_atom": 4, "magnetic_order": "none"}, "notes_on_the_results": {"notes": ["The supercell has 48 atoms, and its images lie 10.6 Å apart. In that cell, at one mean-value k-point, away from Γ, VASP relaxed three starting distortions with PBEsol, in which none bound the electron, and then the likeliest of them with r²SCAN. In r²SCAN, at that k-point, the undistorted cell's lowest empty orbital is 46% on Ga, 34% on As and 20% on Al, counting only what lies within spheres about the atoms, which would miss much of it if it is s-like.", "No self-trapped electron was found. From the likeliest starting structure it spread too far to count as localised in both functionals, even when the forces that it exerts on the atoms were artificially increased. So the trapping energy is given as 0. A large polaron, wider than the cell, isn't ruled out.", "Another form of this crystal is 1 meV per atom lower, so this one may be unstable to a distortion that this supercell can't hold."]}, "run_times": {"this_property": ["Our DFT code, r²SCAN single point (8 atoms, 75 k-points): 6 s on 4 vCPUs (AMD EPYC).", "Our DFT code, r²SCAN DFPT Γ-point phonons, permittivity and Born charges with their ground state (8 atoms, 75 k-points, 7×7×7 k-mesh for the density and further k-points of its own for the field's response): 45 s on 16 vCPUs (AMD EPYC)."]}}